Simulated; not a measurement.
{"formula": "CuCrTaS4", "space_group": "Imma", "property": "electric field gradients and quadrupole couplings", "method": {"name": "r²SCAN", "program": "dft", "known_error": "In our tests on 74 crystals, none a known magnet or with a U, 83 quadrupole couplings lay typically 10% from the measured ones, but small ones can be far off, and in four salts with nearly degenerate d orbitals Fe's Mössbauer splittings were mostly 1.6 to 3 times too large."}, "notes": ["The gradients are for atoms at rest. Vzz is the tensor's principal value of largest size. A coupling is the size of eQVzz/h, for the isotope's tabulated quadrupole moment Q (Stone, IAEA, INDC(NDS)-0833, 2021). A site's number counts its element's sites in the structure's order.", "Spin–orbit coupling is left out, which can move the gradients at and beside Ta. In our tests it moved some heavy elements' by next to nothing, and Bi's in Bi₂Se₃ by over half.", "The remaining notes are on the crystal's structure and ground state.", "A non-collinear magnetic order, of which none was calculated, may be lower.", "Without a U, r²SCAN can turn an insulating sulfide or selenide with moments into a metal, as r²SCAN did GaV₄S₈ in our tests, though most such metals had no gap in HSE06 either.", "r²SCAN can give a metal moments that are too large, or that the real one lacks, and can choose the wrong order."], "caution": "Some of these results are doubtful; see the notes after them.", "values": {"sites": {"Cu": {"Vzz_1e21_V_per_m2": 1.13, "asymmetry": 0.74, "Vzz_axis": "along b", "isotope": "63Cu", "quadrupole_coupling_size_MHz": 6.03, "highest_NQR_line_MHz": 3.28}, "Cr": {"Vzz_1e21_V_per_m2": -1.62, "asymmetry": 0.77, "isotope": "53Cr", "quadrupole_coupling_size_MHz": 5.87, "highest_NQR_line_MHz": 3.21}, "Ta": {"Vzz_1e21_V_per_m2": -8.93, "asymmetry": 0.62, "isotope": "181Ta", "quadrupole_coupling_size_MHz": 684, "highest_NQR_line_MHz": 141}, "S1": {"Vzz_1e21_V_per_m2": -2.42, "asymmetry": 0.9, "isotope": "33S", "quadrupole_coupling_size_MHz": 4.06, "highest_NQR_line_MHz": 2.29}, "S2": {"Vzz_1e21_V_per_m2": -3.15, "asymmetry": 0.04, "isotope": "33S", "quadrupole_coupling_size_MHz": 5.29, "highest_NQR_line_MHz": 2.65}}}, "structure": {"cell": {"a": 6.883, "b": 7.23, "c": 9.969}, "sites": [["Cu", "4e", 0, 0.25, 0.628], ["Cr", "4a", 0, 0, 0], ["Ta", "4c", 0.25, 0.25, 0.25], ["S", "8h", 0, 0.0046, 0.2436], ["S", "8i", 0.235, 0.25, 0.0038]], "relaxed_in": "r²SCAN", "starting_structure": "a calculated one from the Alexandria database"}, "ground_state": {"method": "r²SCAN", "program": "dft", "energy_above_hull_meV_per_atom": 46, "magnetic_order": "antiferromagnetic", "kind_of_order_is_decided_in_this_method": false}, "notes_on_the_results": {"notes": ["By Löwdin's projections, Cu's d orbitals hold 9.74 electrons, and dxy + dx²−y² − (dxz + dyz)/2 − dz² is +0.02, with z along the axis of Vzz. These counts move charge from anions to cations, so they compare only between sites with like neighbours, and to about 0.03 electron. A positive imbalance makes Vzz more positive, but uneven p orbitals, which aren't counted, often outweigh it.", "At Cr, Ta, S1 and S2, a coarser mesh of k-points may change the gradient by up to a quarter, or by 0.04 × 10²¹ V/m² where it is small.", "The gradients are those of the magnetic state, whose order, uneven filling of the orbitals or slight distortion can give a site a gradient or an asymmetry that the structure's symmetry forbids. Where it makes a site's atoms differ, the largest is given. Vzz runs from −8.93 to −7.78 at Ta. An NQR line leaves out the hyperfine field of that order, which would split it.", "Where the asymmetry is near 1, Vzz's sign and axis say little.", "The remaining notes are on the crystal's structure and ground state.", "The magnetic order is undecided, since the lowest states are too close to rank with confidence.", "In its magnetic order, a distortion strains the crystal by up to 0.2%, which is averaged out in the structure that is given."]}, "run_times": {"this_property": ["r²SCAN single point with electric field gradients, 2 runs (28 atoms, spin-polarised): 53 s (108 k-points) and 1.7 min (240 k-points) on 16 vCPUs (AMD EPYC).", "r²SCAN single point (28 atoms, 192 k-points, spin-polarised): 1.9 min on 16 vCPUs (AMD EPYC).", "Together these used 73 vCPU-minutes."]}}